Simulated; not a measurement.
{"formula": "MgCoSnO4", "space_group": "Imma", "property": "magnetic ground state among collinear orders", "method": {"name": "r²SCAN+U (U = 2.3 eV on Co)", "program": "dft", "known_error": "On oxides and halides with a U in our tests, it told rightly whether a magnet has a net moment or is an antiferromagnet in 158 of 184, missed measured ordered moments by 0.3 μB on average, and gave an order to 10 of 11 that really have none. Its competing phases and elements may have used one too. Put on one zero, their energies agreed within 0.13 meV per atom in nine of ten, but about one magnetic run in fifty ended in another state."}, "notes": ["The moments are spins alone, and a site's is that within a sphere whose radius is about 0.4 of its atom's shortest bond.", "The values with spin–orbit coupling rest on a further run, with no atom moved and the spins started along c. All the others leave it out.", "In our tests on oxides, the gap in r²SCAN with a U missed measured ones by 0.5 eV on average, and was about as often too wide as too narrow."], "caution": "Some of these results are doubtful; see the notes after them.", "structure": {"cell": {"a": 6.03, "b": 6.221, "c": 8.714}, "sites": [["Mg", "4e", 0, 0.25, 0.6369], ["Co", "4c", 0.25, 0.25, 0.25], ["Sn", "4a", 0, 0, 0], ["O", "8h", 0, 0.0151, 0.2335], ["O", "8i", 0.2327, 0.25, 0.0007]], "relaxed_in": "r²SCAN+U (U = 2.3 eV on Co)", "starting_structure": "a calculated one from the Alexandria database"}, "values": {"magnetic_order": "antiferromagnetic", "kind_of_order_is_decided_in_this_method": true, "net_moment_μB_per_formula_unit": 0.0, "site_moments_μB": {"Co": [2.61, -2.61]}, "with_spin_orbit": {"sizes_of_spin_moments_μB": {"Co": 2.61}}, "without_it_on_the_same_k_points": {"sizes_of_spin_moments_μB": {"Co": 2.61}}, "list_of_orders": [{"order": "the ground state's order (spins opposed in all of the Co–Co pairs at 3.01 Å, none at 5.35 Å and none at 6.22 Å)", "energy_meV_per_magnetic_atom": -3.7}, {"order": "spins opposed in half of the Co–Co pairs at 3.01 Å, half at 5.35 Å and all at 6.22 Å", "energy_meV_per_magnetic_atom": -3.6}, {"order": "spins opposed in none of the Co–Co pairs at 3.01 Å, all at 5.35 Å and none at 6.22 Å", "energy_meV_per_magnetic_atom": -3.3}, {"order": "spins opposed in half of the Co–Co pairs at 3.01 Å, half at 5.35 Å and none at 6.22 Å", "energy_meV_per_magnetic_atom": -3.2}, {"order": "parallel spins", "energy_meV_per_magnetic_atom": 0}]}, "ground_state": {"method": "r²SCAN+U", "program": "dft", "energy_above_hull_meV_per_atom": 6}, "notes_on_the_results": {"notes": ["By their coarse meshes of k-points, the list's energies can be several meV off.", "Spins are opposed in all of the Co–Co pairs at 3.01 Å. The spins form alternating (100) layers, 3.0 Å apart.", "This is the lowest state found from nine collinear starts. The list's distances and energies, per Co, are from rougher runs with fewer k-points, on the structure relaxed from parallel spins. With the full k-points, and relaxed only where that promised a gain, this state lies 3.7 meV per Co below parallel spins. Relaxing this order promised next to no gain, so its structure is the one to which the parallel start relaxed. The list leaves out further states, from −2.5 up.", "The electrons with a U may settle in several states, and this is the lowest that a search found in this cell."]}}